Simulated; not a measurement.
{"series": "Liners between two crystals of Ru(0001)", "what_changes": "the liner, which is one sheet, a film of about 1 nm, or a few such films", "about": "These values are gathered from the members' own records, and the series may have further members that aren't given here. A pair of members is compared in the methods that have both. The methods disagree on it if two put it in opposite orders, each by more than any stated margin, and it's otherwise too close to tell if one is within that margin. Signs are counted likewise. A percentage is null where the mean size is within the margin. Agreement between methods doesn't show that they're right.", "quantities": [{"quantity": "the specific resistance at 300 K, in fΩ m²", "methods_and_checks": [{"for": ["4 atomic planes of Al(111)", "4 atomic planes of Co(0001)", "4 atomic planes of HfN(001)", "4 atomic planes of Ir(111)", "4 atomic planes of Mo(110)", "4 atomic planes of Mo2N(001)", "4 atomic planes of Nb(110)", "4 atomic planes of NiAl(110)", "4 atomic planes of Re(0001)", "4 atomic planes of Rh(111)", "4 atomic planes of RuAl(110)", "4 atomic planes of Ta(110)", "4 atomic planes of TaC(001)", "4 atomic planes of Ti(0001)", "4 atomic planes of TiC(001)", "4 atomic planes of TiN(001)", "4 atomic planes of W2N(001)", "4 atomic planes of ZrN(001)", "4 atomic planes of rock-salt TaN(001)", "6 atomic planes of O-terminated RuO2(100)", "6 atomic planes of Ta-terminated Ta2N(0001)", "7 atomic planes of N-terminated TiN(111)", "7 atomic planes of N-terminated WC-type TaN(0001)", "7 atomic planes of N-terminated rock-salt TaN(111)", "7 atomic planes of Ta-terminated WC-type TaN(0001)", "7 atomic planes of Ta-terminated rock-salt TaN(111)", "7 atomic planes of Ti-terminated TiN(111)", "one sheet of 2H-MoS2", "one sheet of 2H-TaS2", "one sheet of graphene", "one sheet of h-BN"], "about": "Landauer transmission at zero bias between perfect leads, by plane-wave DFT, with every method on one structure. The value is 1/G − (1/G₁ + 1/G₂)/2, where G₁ and G₂ are the ballistic conductances of the two leads alone. This method missed its lab check. On sharp joins of 27 pairs of elemental metals, the main method differed from the resistances measured in cold, mostly sputtered multilayers by a factor of 1.8 on average, with 16 too high, and several off by over threefold. A magnet counted by a quarter of the sum of its two spins' resistances. Without the 4 pairs that mix most in those samples the mean factor was 1.6. Where two pairs' measurements differ by over 75%, it ordered them rightly 83% of the time. Through a layer of h-BN it was many orders of magnitude under the one measurement, whose transferred sheet may not have been in clean contact. We found no usable measurement for a conducting liner, a residue or a compound's join."}, {"for": ["about 10 Å of melt-quenched Ta", "about 10 Å of melt-quenched Ta2N", "about 10 Å of melt-quenched Ta2ON", "about 10 Å of melt-quenched Ta3SiN2", "about 10 Å of melt-quenched TaN", "about 10 Å of melt-quenched Ti2ON", "about 10 Å of melt-quenched Ti3SiN4", "about 10 Å of melt-quenched TiN", "about 10 Å of melt-quenched W2B", "about 10 Å of melt-quenched W2C", "about 10 Å of melt-quenched W2N", "about 10 Å of melt-quenched W5Si3"], "about": "Landauer transmission at zero bias between perfect leads, by plane-wave DFT, with every method on one structure. The value is 1/G − (1/G₁ + 1/G₂)/2, where G₁ and G₂ are the ballistic conductances of the two leads alone. Each quenched film is another random sample. In our first ten, a film's three samples spanned a median 19% in resistance, and 5% (but up to 42%) in rigid work. So a difference of that size between members may be chance, however well the methods agree on it. This method missed its lab check. On sharp joins of 27 pairs of elemental metals, the main method differed from the resistances measured in cold, mostly sputtered multilayers by a factor of 1.8 on average, with 16 too high, and several off by over threefold. A magnet counted by a quarter of the sum of its two spins' resistances. Without the 4 pairs that mix most in those samples the mean factor was 1.6. Where two pairs' measurements differ by over 75%, it ordered them rightly 83% of the time. Through a layer of h-BN it was many orders of magnitude under the one measurement, whose transferred sheet may not have been in clean contact. We found no usable measurement for a conducting liner, a residue or a compound's join."}], "members": [{"member": "4 atomic planes of Al(111)", "note": "4:4:4 cells of Ru:Al:Ru, with their closest rows 0° apart and strains of up to 2.8%.", "r²SCAN": 1.59, "PBEsol": 1.59, "LAK": 1.65}, {"member": "4 atomic planes of Co(0001)"}, {"member": "4 atomic planes of HfN(001)", "note": "5:3:5 cells of Ru:HfN:Ru, with their closest rows of metal atoms 14° apart and strains of up to 2.3%.", "r²SCAN": 3.35, "PBEsol": 3.04, "LAK": 3.58}, {"member": "4 atomic planes of Ir(111)", "note": "4:4:4 cells of Ru:Ir:Ru, with their closest rows 0° apart and strains of up to 0.4%.", "r²SCAN": 0.293, "PBEsol": 0.277, "LAK": 0.315}, {"member": "4 atomic planes of Mo(110)", "note": "15:14:15 cells of Ru:Mo:Ru, with their closest rows 11° apart and strains of up to 1.8%.", "r²SCAN": 1.39, "PBEsol": 1.33, "LAK": 1.47}, {"member": "4 atomic planes of Mo2N(001)", "note": "17:6:17 cells of Ru:Mo2N:Ru, with their closest rows of metal atoms 4° apart and strains of up to 2.3%. Other forms, in r²SCAN: 1.93 (0.03 J/m² higher).", "r²SCAN": 2.08, "PBEsol": 1.99, "LAK": 2.18}, {"member": "4 atomic planes of Nb(110)", "note": "11:9:11 cells of Ru:Nb:Ru, with their closest rows 5° apart and strains of up to 0.2%.", "r²SCAN": 1.33, "PBEsol": 1.31, "LAK": 1.36}, {"member": "4 atomic planes of NiAl(110)", "note": "13:7:13 cells of Ru:NiAl:Ru, with their closest rows 0° apart and strains of up to 1.5%.", "r²SCAN": 2.21, "PBEsol": 2.2, "LAK": 2.22}, {"member": "4 atomic planes of Re(0001)", "note": "4:4:4 cells of Ru:Re:Ru, with their closest rows 0° apart and strains of up to 1.3%. Other forms, in r²SCAN: 0.808 (0.03 J/m² higher).", "r²SCAN": 0.485, "PBEsol": 0.439, "LAK": 0.613}, {"member": "4 atomic planes of Rh(111)", "note": "4:4:4 cells of Ru:Rh:Ru, with their closest rows 0° apart and strains of up to 0.4%. Other forms, in r²SCAN: 0.378 (0.02 J/m² higher).", "r²SCAN": 0.289, "PBEsol": 0.282, "LAK": 0.294}, {"member": "4 atomic planes of RuAl(110)", "note": "15:8:15 cells of Ru:RuAl:Ru, with their closest rows 0° apart and strains of up to 2.6%.", "r²SCAN": 2.17, "PBEsol": 2.05, "LAK": 2.3}, {"member": "4 atomic planes of Ta(110)", "note": "11:9:11 cells of Ru:Ta:Ru, with their closest rows 5° apart and strains of up to 0.1%.", "r²SCAN": 1.32, "PBEsol": 1.31, "LAK": 1.37}, {"member": "4 atomic planes of TaC(001)", "note": "5:3:5 cells of Ru:TaC:Ru, with their closest rows of metal atoms 14° apart and strains of up to 2.5%. Other forms, in r²SCAN: 1.87 (0.01 J/m² higher).", "r²SCAN": 1.71, "PBEsol": 1.73, "LAK": 1.69}, {"member": "4 atomic planes of Ti(0001)", "note": "16:13:16 cells of Ru:Ti:Ru, with their closest rows 14° apart and strains of up to 1.5%. Other forms, in r²SCAN: 1.69 (0.00 J/m² higher).", "r²SCAN": 1.73, "PBEsol": 1.56, "LAK": 1.9}, {"member": "4 atomic planes of TiC(001)", "note": "15:10:15 cells of Ru:TiC:Ru, with their closest rows of metal atoms 4° apart and strains of up to 1.8%.", "r²SCAN": 2.65, "PBEsol": 2.6, "LAK": 2.67}, {"member": "4 atomic planes of TiN(001)", "note": "16:11:16 cells of Ru:TiN:Ru, with their closest rows of metal atoms 4° apart and strains of up to 2.1%.", "r²SCAN": 1.75, "PBEsol": 1.67, "LAK": 1.83}, {"member": "4 atomic planes of W2N(001)", "note": "15:5:15 cells of Ru:W2N:Ru, with their closest rows of metal atoms 4° apart and strains of up to 2.4%. The W2N is partly rebuilt, with its atoms 0.3 Å from its crystal's sites on average, and up to 3.5 Å. Other forms, in r²SCAN: 2.51 (0.02 J/m² higher).", "r²SCAN": 2.56, "PBEsol": 2.45, "LAK": 2.68}, {"member": "4 atomic planes of ZrN(001)", "note": "5:3:5 cells of Ru:ZrN:Ru, with their closest rows of metal atoms 14° apart and strains of up to 1.4%.", "r²SCAN": 3.15, "PBEsol": 2.82, "LAK": 3.34}, {"member": "4 atomic planes of rock-salt TaN(001)", "note": "15:10:15 cells of Ru:TaN:Ru, with their closest rows of metal atoms 4° apart and strains of up to 1.8%.", "r²SCAN": 5.79, "PBEsol": 5.0, "LAK": 6.57}, {"member": "6 atomic planes of O-terminated RuO2(100)", "note": "12:5:12 cells of Ru:RuO2:Ru, with their closest rows of metal atoms 0° apart and strains of up to 3.0%. The RuO2 is partly rebuilt, with its atoms 0.4 Å from its crystal's sites on average, and up to 2.0 Å. Other forms, in r²SCAN: 1.74 (0.01 J/m² higher).", "r²SCAN": 1.81, "PBEsol": 1.78, "LAK": 1.87}, {"member": "6 atomic planes of Ta-terminated Ta2N(0001)", "note": "9:7:9 cells of Ru:Ta2N:Ru, with their closest rows of metal atoms 19° apart and strains of up to 0.2%. Other forms, in r²SCAN: 1.41 (0.00 J/m² higher).", "r²SCAN": 1.45, "PBEsol": 1.38, "LAK": 1.5}, {"member": "7 atomic planes of N-terminated TiN(111)", "note": "9:7:9 cells of Ru:TiN:Ru, with their closest rows of metal atoms 19° apart and strains of up to 1.6%. Other forms, in r²SCAN: 1.97 (0.01 J/m² higher).", "r²SCAN": 1.97, "PBEsol": 1.83, "LAK": 2.12}, {"member": "7 atomic planes of N-terminated WC-type TaN(0001)", "note": "16:13:16 cells of Ru:TaN:Ru, with their closest rows of metal atoms 14° apart and strains of up to 1.4%. Other forms, in r²SCAN: 10.8 (0.03 J/m² higher).", "r²SCAN": 9.84, "PBEsol": 8.56, "LAK": 10.6}, {"member": "7 atomic planes of N-terminated rock-salt TaN(111)", "note": "4:3:4 cells of Ru:TaN:Ru, with their closest rows of metal atoms 30° apart and strains of up to 0.3%. At the TaN's face with the lower Ru, 2 of the outer plane's 3 Ta atoms in a repeat lie 1.9 Å out from their sites, beyond the outer N plane's mean height. So that face is N-terminated only as it was cut. Beneath that N plane, one level of the TaN is crossed by only 3 Ta–N bonds under 2.6 Å, for the crystal's 9. At the TaN's face with the upper Ru, 2 of the outer plane's 3 Ta atoms in a repeat lie 1.9 Å out from their sites, beyond the outer N plane's mean height. So that face is N-terminated only as it was cut. Beneath that N plane, one level of the TaN is crossed by only 3 Ta–N bonds under 2.6 Å, for the crystal's 9. In single points by PBEsol, a form with whole crystals is lower. The TaN is partly rebuilt, with its atoms 0.6 Å from its crystal's sites on average, and up to 1.9 Å. Other forms, in r²SCAN: 23.2 (0.01 J/m² higher) and 3.48 (0.70 J/m² higher, the lowest with whole crystals). In r²SCAN a form that is only 0.006 J/m² higher has 0.47 times this resistance, so the value hangs on which of them forms. In r²SCAN its transmission changes by a factor of 2.2 within 0.1 eV of the Fermi level, so its resistance may be sensitive to the smearing and the functional.", "r²SCAN": 49.3, "PBEsol": 36.7, "LAK": 58.2}, {"member": "7 atomic planes of Ta-terminated WC-type TaN(0001)", "note": "16:13:16 cells of Ru:TaN:Ru, with their closest rows of metal atoms 14° apart and strains of up to 1.4%.", "r²SCAN": 40.1, "PBEsol": 35.2, "LAK": 39.7}, {"member": "7 atomic planes of Ta-terminated rock-salt TaN(111)", "note": "4:3:4 cells of Ru:TaN:Ru, with their closest rows of metal atoms 30° apart and strains of up to 0.3%. These values are for the TaN's ideal Ta face. The lowest form that we found with N moved out from beneath such a face (1 N at the lower face, where each plane has 3 sites) is 0.23 J/m² higher in r²SCAN (4% of that interface's work). So small a repeat can't show whether a smaller share would gain.", "r²SCAN": 1.17, "PBEsol": 1.12, "LAK": 1.2}, {"member": "7 atomic planes of Ti-terminated TiN(111)", "note": "9:7:9 cells of Ru:TiN:Ru, with their closest rows of metal atoms 19° apart and strains of up to 1.6%. Other forms, in r²SCAN: 2.04 (0.01 J/m² higher).", "r²SCAN": 2.08, "PBEsol": 2.05, "LAK": 2.09}, {"member": "about 10 Å of melt-quenched Ta", "note": "The film is disordered, apart from any layering: in its most ordered slice of 16 heavy atoms, the strongest Bragg peak off the normal has 0.77 of a lattice's amplitude, against 0.70 for random places. Other samples, in r²SCAN: 2.08 (0.17 J/m² higher) and 2.18 (0.21 J/m² higher).", "r²SCAN": 2.16, "PBEsol": 2.06, "LAK": 2.3}, {"member": "about 10 Å of melt-quenched Ta2N", "note": "The film is partly ordered: in its most ordered slice of 16 heavy atoms, the strongest Bragg peak off the normal has 0.87 of a lattice's amplitude, against 0.70 for random places. Of its 18 N atoms, the lower lead bonds to none and the upper to 1. Other samples, in r²SCAN: 2.85 (0.03 J/m² higher) and 2.78 (0.29 J/m² higher).", "r²SCAN": 3.31, "PBEsol": 3.1, "LAK": 3.48}, {"member": "about 10 Å of melt-quenched Ta2ON", "note": "The film is disordered, apart from any layering: in its most ordered slice of 16 heavy atoms, the strongest Bragg peak off the normal has 0.82 of a lattice's amplitude, against 0.70 for random places. Of its 15 O atoms, the lower lead bonds to none and the upper to none. Of its 15 N atoms, the lower lead bonds to none and the upper to none. Other samples, in r²SCAN: 6.57 (0.39 J/m² higher) and 8.88 (0.68 J/m² higher).", "r²SCAN": 6.13, "PBEsol": 5.26, "LAK": 6.76}, {"member": "about 10 Å of melt-quenched Ta3SiN2", "note": "The film is disordered, apart from any layering: in its most ordered slice of 16 heavy atoms, the strongest Bragg peak off the normal has 0.77 of a lattice's amplitude, against 0.70 for random places. Of its 18 N atoms, the lower lead bonds to 1 and the upper to 1. Other samples, in r²SCAN: 3.45 (0.33 J/m² higher) and 3.84 (0.42 J/m² higher).", "r²SCAN": 3.42, "PBEsol": 3.2, "LAK": 3.63}, {"member": "about 10 Å of melt-quenched TaN", "note": "The film is disordered, apart from any layering: in its most ordered slice of 16 heavy atoms, the strongest Bragg peak off the normal has 0.79 of a lattice's amplitude, against 0.69 for random places. Of its 32 N atoms, the lower lead bonds to 3 and the upper to none. Other samples, in r²SCAN: 4.44 (0.20 J/m² higher) and 5.32 (0.30 J/m² higher).", "r²SCAN": 4.86, "PBEsol": 4.38, "LAK": 5.33}, {"member": "about 10 Å of melt-quenched Ti2ON", "note": "The film is partly ordered: in its most ordered slice of 16 heavy atoms, the strongest Bragg peak off the normal has 0.86 of a lattice's amplitude, against 0.70 for random places. Of its 17 O atoms, the lower lead bonds to none and the upper to none. Of its 17 N atoms, the lower lead bonds to 1 and the upper to none. r²SCAN's resistance is with spin, and with moments of up to 0.2 μB at or near the film. Without spin the same structure has 6.29 fΩ m² (within 1%). PBEsol and LDA lost those moments, which may be an artefact of r²SCAN, so the value without spin is the one to compare across methods. In PBEsol and LDA: some or all of the moments that the run started with faded. The largest moment between the leads is 0.2 μB in r²SCAN, 0.0 μB in PBEsol and 0.0 μB in LDA. Other samples, in r²SCAN: 6.54 (0.03 J/m² higher) and 5.06 (0.15 J/m² higher).", "r²SCAN": 6.24, "PBEsol": 5.59, "LDA": 5.44}, {"member": "about 10 Å of melt-quenched Ti3SiN4", "note": "The film is disordered, apart from any layering: in its most ordered slice of 16 heavy atoms, the strongest Bragg peak off the normal has 0.77 of a lattice's amplitude, against 0.70 for random places. Of its 32 N atoms, the lower lead bonds to 3 and the upper to 3. Other samples, in r²SCAN: 6.36 (0.19 J/m² higher) and 6.05 (0.25 J/m² higher, and with moments of up to 0.3 μB).", "r²SCAN": 7.24, "PBEsol": 6.14, "LAK": 7.83}, {"member": "about 10 Å of melt-quenched TiN", "note": "The film is disordered, apart from any layering: in its most ordered slice of 16 heavy atoms, the strongest Bragg peak off the normal has 0.79 of a lattice's amplitude, against 0.70 for random places. Of its 35 N atoms, the lower lead bonds to 2 and the upper to 4. Other samples, in r²SCAN: 4.45 (0.43 J/m² higher) and 3.56 (0.51 J/m² higher).", "r²SCAN": 4.37, "PBEsol": 3.98, "LAK": 4.6}, {"member": "about 10 Å of melt-quenched W2B", "note": "The film is disordered, apart from any layering: in its most ordered slice of 16 heavy atoms, the strongest Bragg peak off the normal has 0.78 of a lattice's amplitude, against 0.68 for random places. Of its 19 B atoms, the lower lead bonds to 4 and the upper to 5. So its formula is only what was put in, and its own metal has less B to itself than in bulk W2B. Other samples, in r²SCAN: 2.22 (0.00 J/m² higher) and 2.37 (0.06 J/m² higher).", "r²SCAN": 2.32, "PBEsol": 2.24, "LAK": 2.4}, {"member": "about 10 Å of melt-quenched W2C", "note": "The film is disordered, apart from any layering: in its most ordered slice of 16 heavy atoms, the strongest Bragg peak off the normal has 0.77 of a lattice's amplitude, against 0.69 for random places. Of its 20 C atoms, the lower lead bonds to 6 and the upper to 2. So its formula is only what was put in, and its own metal has less C to itself than in bulk W2C. Other samples, in r²SCAN: 2.28 (0.20 J/m² higher) and 2.12 (0.33 J/m² higher).", "r²SCAN": 2.26, "PBEsol": 2.17, "LAK": 2.37}, {"member": "about 10 Å of melt-quenched W2N", "note": "The film is disordered, apart from any layering: in its most ordered slice of 16 heavy atoms, the strongest Bragg peak off the normal has 0.74 of a lattice's amplitude, against 0.71 for random places. Of its 20 N atoms, the lower lead bonds to 2 and the upper to 2. Other samples, in r²SCAN: 2.52 (0.41 J/m² higher) and 2.92 (0.47 J/m² higher).", "r²SCAN": 2.92, "PBEsol": 2.76, "LAK": 3.11}, {"member": "about 10 Å of melt-quenched W5Si3", "note": "The film is disordered, apart from any layering: in its most ordered slice of 16 heavy atoms, the strongest Bragg peak off the normal has 0.83 of a lattice's amplitude, against 0.70 for random places. Other samples, in r²SCAN: 2.94 (0.08 J/m² higher) and 2.41 (0.13 J/m² higher).", "r²SCAN": 2.54, "PBEsol": 2.42, "LAK": 2.65}, {"member": "one sheet of 2H-MoS2", "note": "4:3:4 cells of Ru:MoS2:Ru, with their closest rows 30° apart and strains of up to 1.0%.", "r²SCAN": 1.93, "PBEsol": 1.88, "LAK": 1.96}, {"member": "one sheet of 2H-TaS2", "note": "13:9:13 cells of Ru:TaS2:Ru, with their closest rows 14° apart and strains of up to 1.3%. Other forms, in r²SCAN: 6.15 (0.01 J/m² higher).", "r²SCAN": 6.01, "PBEsol": 5.01, "LAK": 6.86}, {"member": "one sheet of graphene", "note": "13:16:13 cells of Ru:C:Ru, with their closest rows (zigzag in the sheet) 14° apart and strains of up to 0.5%. The graphene is buckled or distorted, with its atoms 0.3 Å from its crystal's sites on average, and up to 0.5 Å.", "r²SCAN": 2.42, "PBEsol": 2.24, "LAK": 2.63}, {"member": "one sheet of h-BN", "note": "13:16:13 cells of Ru:BN:Ru, with their closest rows (zigzag in the sheet) 14° apart and strains of up to 1.4%. The h-BN is buckled or distorted, with its atoms 0.3 Å from its crystal's sites on average, and up to 0.6 Å. Other forms, in r²SCAN: 3.07 (0.01 J/m² higher).", "r²SCAN": 3.08, "PBEsol": 2.69, "LAK": 3.63}]}, {"quantity": "the work of adhesion (the least, where several interfaces were parted), in J/m²", "methods_and_checks": ["Plane-wave DFT, at 0 K, with the other methods as single points. Works of adhesion missed our lab check, on 12 similar pairs, nearly all with Cu. Clean cells at 0 K differed from the measurements, most of which were made hot, by 99% of their size on average (10 too high)."], "members": [{"member": "4 atomic planes of Al(111)", "note": "4:4:4 cells of Ru:Al:Ru, with their closest rows 0° apart and strains of up to 2.8%.", "r²SCAN": 4.83, "PBEsol": 4.95, "RPBE": 4.09}, {"member": "4 atomic planes of Co(0001)"}, {"member": "4 atomic planes of HfN(001)", "note": "5:3:5 cells of Ru:HfN:Ru, with their closest rows of metal atoms 14° apart and strains of up to 2.3%.", "r²SCAN": 2.68, "PBEsol": 2.67, "RPBE": 1.98}, {"member": "4 atomic planes of Ir(111)", "note": "4:4:4 cells of Ru:Ir:Ru, with their closest rows 0° apart and strains of up to 0.4%.", "r²SCAN": 5.49, "PBEsol": 5.83, "RPBE": 4.61}, {"member": "4 atomic planes of Mo(110)", "note": "15:14:15 cells of Ru:Mo:Ru, with their closest rows 11° apart and strains of up to 1.8%.", "r²SCAN": 4.97, "PBEsol": 5.25, "RPBE": 4.24}, {"member": "4 atomic planes of Mo2N(001)", "note": "17:6:17 cells of Ru:Mo2N:Ru, with their closest rows of metal atoms 4° apart and strains of up to 2.3%.", "r²SCAN": 3.49, "PBEsol": 3.73, "RPBE": 2.78}, {"member": "4 atomic planes of Nb(110)", "note": "11:9:11 cells of Ru:Nb:Ru, with their closest rows 5° apart and strains of up to 0.2%.", "r²SCAN": 4.89, "PBEsol": 5.08, "RPBE": 4.17}, {"member": "4 atomic planes of NiAl(110)", "note": "13:7:13 cells of Ru:NiAl:Ru, with their closest rows 0° apart and strains of up to 1.5%.", "r²SCAN": 4.13, "PBEsol": 4.33, "RPBE": 3.42}, {"member": "4 atomic planes of Re(0001)", "note": "4:4:4 cells of Ru:Re:Ru, with their closest rows 0° apart and strains of up to 1.3%.", "r²SCAN": 5.98, "PBEsol": 6.33, "RPBE": 5.17}, {"member": "4 atomic planes of Rh(111)", "note": "4:4:4 cells of Ru:Rh:Ru, with their closest rows 0° apart and strains of up to 0.4%.", "r²SCAN": 5.12, "PBEsol": 5.5, "RPBE": 4.24}, {"member": "4 atomic planes of RuAl(110)", "note": "15:8:15 cells of Ru:RuAl:Ru, with their closest rows 0° apart and strains of up to 2.6%.", "r²SCAN": 4.67, "PBEsol": 4.95, "RPBE": 3.92}, {"member": "4 atomic planes of Ta(110)", "note": "11:9:11 cells of Ru:Ta:Ru, with their closest rows 5° apart and strains of up to 0.1%.", "r²SCAN": 5.37, "PBEsol": 5.5, "RPBE": 4.6}, {"member": "4 atomic planes of TaC(001)", "note": "5:3:5 cells of Ru:TaC:Ru, with their closest rows of metal atoms 14° apart and strains of up to 2.5%.", "r²SCAN": 3.1, "PBEsol": 3.48, "RPBE": 2.52}, {"member": "4 atomic planes of Ti(0001)", "note": "16:13:16 cells of Ru:Ti:Ru, with their closest rows 14° apart and strains of up to 1.5%.", "r²SCAN": 5.01, "PBEsol": 5.3, "RPBE": 4.34}, {"member": "4 atomic planes of TiC(001)", "note": "15:10:15 cells of Ru:TiC:Ru, with their closest rows of metal atoms 4° apart and strains of up to 1.8%.", "r²SCAN": 3.2, "PBEsol": 3.65, "RPBE": 2.61}, {"member": "4 atomic planes of TiN(001)", "note": "16:11:16 cells of Ru:TiN:Ru, with their closest rows of metal atoms 4° apart and strains of up to 2.1%.", "r²SCAN": 2.06, "PBEsol": 2.27, "RPBE": 1.39}, {"member": "4 atomic planes of W2N(001)", "note": "15:5:15 cells of Ru:W2N:Ru, with their closest rows of metal atoms 4° apart and strains of up to 2.4%. The W2N is partly rebuilt, with its atoms 0.3 Å from its crystal's sites on average, and up to 3.5 Å.", "r²SCAN": 4.34, "PBEsol": 4.51, "RPBE": 3.56}, {"member": "4 atomic planes of ZrN(001)", "note": "5:3:5 cells of Ru:ZrN:Ru, with their closest rows of metal atoms 14° apart and strains of up to 1.4%.", "r²SCAN": 2.4, "PBEsol": 2.44, "RPBE": 1.7}, {"member": "4 atomic planes of rock-salt TaN(001)", "note": "15:10:15 cells of Ru:TaN:Ru, with their closest rows of metal atoms 4° apart and strains of up to 1.8%.", "r²SCAN": 3.8, "PBEsol": 3.82, "RPBE": 2.96}, {"member": "6 atomic planes of O-terminated RuO2(100)", "note": "12:5:12 cells of Ru:RuO2:Ru, with their closest rows of metal atoms 0° apart and strains of up to 3.0%. The RuO2 is partly rebuilt, with its atoms 0.4 Å from its crystal's sites on average, and up to 2.0 Å.", "r²SCAN": 2.44, "PBEsol": 2.52, "RPBE": 1.44}, {"member": "6 atomic planes of Ta-terminated Ta2N(0001)", "note": "9:7:9 cells of Ru:Ta2N:Ru, with their closest rows of metal atoms 19° apart and strains of up to 0.2%.", "r²SCAN": 5.54, "PBEsol": 5.74, "RPBE": 4.79}, {"member": "7 atomic planes of N-terminated TiN(111)", "note": "9:7:9 cells of Ru:TiN:Ru, with their closest rows of metal atoms 19° apart and strains of up to 1.6%.", "r²SCAN": 2.58, "PBEsol": 3.19, "RPBE": 1.83}, {"member": "7 atomic planes of N-terminated WC-type TaN(0001)", "note": "16:13:16 cells of Ru:TaN:Ru, with their closest rows of metal atoms 14° apart and strains of up to 1.4%.", "r²SCAN": 3.12, "PBEsol": 3.45, "RPBE": 2.17}, {"member": "7 atomic planes of N-terminated rock-salt TaN(111)", "note": "4:3:4 cells of Ru:TaN:Ru, with their closest rows of metal atoms 30° apart and strains of up to 0.3%. At the TaN's face with the lower Ru, 2 of the outer plane's 3 Ta atoms in a repeat lie 1.9 Å out from their sites, beyond the outer N plane's mean height. So that face is N-terminated only as it was cut. Beneath that N plane, one level of the TaN is crossed by only 3 Ta–N bonds under 2.6 Å, for the crystal's 9. At the TaN's face with the upper Ru, 2 of the outer plane's 3 Ta atoms in a repeat lie 1.9 Å out from their sites, beyond the outer N plane's mean height. So that face is N-terminated only as it was cut. Beneath that N plane, one level of the TaN is crossed by only 3 Ta–N bonds under 2.6 Å, for the crystal's 9. In single points by PBEsol, a form with whole crystals is lower. The TaN is partly rebuilt, with its atoms 0.6 Å from its crystal's sites on average, and up to 1.9 Å. Its work is counted to the lower of two forms of the bare TaN, rebuilt or as cut, and so needn't be that of a quick cleavage. No cut within the TaN was tried, though one through its thinned Ta plane may well be weaker.", "r²SCAN": 1.68, "PBEsol": 1.17, "RPBE": 1.17}, {"member": "7 atomic planes of Ta-terminated WC-type TaN(0001)", "note": "16:13:16 cells of Ru:TaN:Ru, with their closest rows of metal atoms 14° apart and strains of up to 1.4%.", "r²SCAN": 5.56, "PBEsol": 5.75, "RPBE": 4.82}, {"member": "7 atomic planes of Ta-terminated rock-salt TaN(111)", "note": "4:3:4 cells of Ru:TaN:Ru, with their closest rows of metal atoms 30° apart and strains of up to 0.3%. These values are for the TaN's ideal Ta face. The lowest form that we found with N moved out from beneath such a face (1 N at the lower face, where each plane has 3 sites) is 0.23 J/m² higher in r²SCAN (4% of that interface's work). So small a repeat can't show whether a smaller share would gain.", "r²SCAN": 5.86, "PBEsol": 6.07, "RPBE": 5.08}, {"member": "7 atomic planes of Ti-terminated TiN(111)", "note": "9:7:9 cells of Ru:TiN:Ru, with their closest rows of metal atoms 19° apart and strains of up to 1.6%.", "r²SCAN": 5.13, "PBEsol": 5.26, "RPBE": 4.38}, {"member": "one sheet of 2H-MoS2", "note": "4:3:4 cells of Ru:MoS2:Ru, with their closest rows 30° apart and strains of up to 1.0%.", "r²SCAN+rVV10": 1.88, "rev-vdW-DF2": 1.65, "vdW-DF-cx": 1.88}, {"member": "one sheet of 2H-TaS2", "note": "13:9:13 cells of Ru:TaS2:Ru, with their closest rows 14° apart and strains of up to 1.3%.", "r²SCAN+rVV10": 2.16, "rev-vdW-DF2": 1.89, "vdW-DF-cx": 2.12}, {"member": "one sheet of graphene", "note": "13:16:13 cells of Ru:C:Ru, with their closest rows (zigzag in the sheet) 14° apart and strains of up to 0.5%. The graphene is buckled or distorted, with its atoms 0.3 Å from its crystal's sites on average, and up to 0.5 Å.", "r²SCAN+rVV10": 1.39, "rev-vdW-DF2": 1.2, "vdW-DF-cx": 1.44}, {"member": "one sheet of h-BN", "note": "13:16:13 cells of Ru:BN:Ru, with their closest rows (zigzag in the sheet) 14° apart and strains of up to 1.4%. The h-BN is buckled or distorted, with its atoms 0.3 Å from its crystal's sites on average, and up to 0.6 Å.", "r²SCAN+rVV10": 1.02, "rev-vdW-DF2": 0.89, "vdW-DF-cx": 1.11}]}, {"quantity": "the least rigid work of separation that was found, in J/m²", "methods_and_checks": ["Plane-wave DFT, at 0 K, with the other methods as single points. Each quenched film is another random sample. In our first ten, a film's three samples spanned a median 19% in resistance, and 5% (but up to 42%) in rigid work. So a difference of that size between members may be chance, however well the methods agree on it. The stack is parted at the weakest rigid cut that was found, which may run through the film, along one of its faces or just inside a lead. The rigid work of separation leaves each half's atoms as they were. Works of adhesion missed our lab check, on 12 similar pairs, nearly all with Cu. Clean cells at 0 K differed from the measurements, most of which were made hot, by 99% of their size on average (10 too high)."], "members": [{"member": "about 10 Å of melt-quenched Ta", "note": "The film is disordered, apart from any layering: in its most ordered slice of 16 heavy atoms, the strongest Bragg peak off the normal has 0.77 of a lattice's amplitude, against 0.70 for random places. The cut leaves the film whole, and tears 12 Ru from the upper lead (whose planes have 12). Other samples, in r²SCAN: 5.13 and 4.96.", "r²SCAN": 5.16, "PBEsol": 5.57, "RPBE": 4.35}, {"member": "about 10 Å of melt-quenched Ta2N", "note": "The film is partly ordered: in its most ordered slice of 16 heavy atoms, the strongest Bragg peak off the normal has 0.87 of a lattice's amplitude, against 0.70 for random places. Of its 18 N atoms, the lower lead bonds to none and the upper to 1. The cut leaves 9 Ta + 3 N of the film below it and 27 Ta + 15 N above. Other samples, in r²SCAN: 5.00 and 5.15.", "r²SCAN": 4.67, "PBEsol": 4.85, "RPBE": 3.99}, {"member": "about 10 Å of melt-quenched Ta2ON", "note": "The film is disordered, apart from any layering: in its most ordered slice of 16 heavy atoms, the strongest Bragg peak off the normal has 0.82 of a lattice's amplitude, against 0.70 for random places. Of its 15 O atoms, the lower lead bonds to none and the upper to none. Of its 15 N atoms, the lower lead bonds to none and the upper to none. The cut leaves 8 Ta + 4 O + 2 N of the film below it and 22 Ta + 13 N + 11 O above. Other samples, in r²SCAN: 3.61 and 4.31.", "r²SCAN": 3.5, "PBEsol": 3.52, "RPBE": 2.61}, {"member": "about 10 Å of melt-quenched Ta3SiN2", "note": "The film is disordered, apart from any layering: in its most ordered slice of 16 heavy atoms, the strongest Bragg peak off the normal has 0.77 of a lattice's amplitude, against 0.70 for random places. Of its 18 N atoms, the lower lead bonds to 1 and the upper to 1. The cut parts the whole film cleanly from the lower lead. Other samples, in r²SCAN: 4.86 and 3.62.", "r²SCAN": 4.68, "PBEsol": 4.94, "RPBE": 3.98}, {"member": "about 10 Å of melt-quenched TaN", "note": "The film is disordered, apart from any layering: in its most ordered slice of 16 heavy atoms, the strongest Bragg peak off the normal has 0.79 of a lattice's amplitude, against 0.69 for random places. Of its 32 N atoms, the lower lead bonds to 3 and the upper to none. The cut leaves 1 N of the film below it and 32 Ta + 31 N above. Other samples, in r²SCAN: 4.65 and 4.63.", "r²SCAN": 4.64, "PBEsol": 4.86, "RPBE": 3.83}, {"member": "about 10 Å of melt-quenched Ti2ON", "note": "The film is partly ordered: in its most ordered slice of 16 heavy atoms, the strongest Bragg peak off the normal has 0.86 of a lattice's amplitude, against 0.70 for random places. Of its 17 O atoms, the lower lead bonds to none and the upper to none. Of its 17 N atoms, the lower lead bonds to 1 and the upper to none. The cut leaves 24 Ti + 13 N + 12 O of the film below it and 10 Ti + 5 O + 4 N above. Other samples, in r²SCAN: 2.50 and 4.56.", "r²SCAN": 3.68, "PBEsol": 3.8, "RPBE": 2.87}, {"member": "about 10 Å of melt-quenched Ti3SiN4", "note": "The film is disordered, apart from any layering: in its most ordered slice of 16 heavy atoms, the strongest Bragg peak off the normal has 0.77 of a lattice's amplitude, against 0.70 for random places. Of its 32 N atoms, the lower lead bonds to 3 and the upper to 3. The cut parts the whole film cleanly from the lower lead. Other samples, in r²SCAN: 4.15 and 4.40.", "r²SCAN": 3.7, "PBEsol": 3.93, "RPBE": 3.01}, {"member": "about 10 Å of melt-quenched TiN", "note": "The film is disordered, apart from any layering: in its most ordered slice of 16 heavy atoms, the strongest Bragg peak off the normal has 0.79 of a lattice's amplitude, against 0.70 for random places. Of its 35 N atoms, the lower lead bonds to 2 and the upper to 4. The cut parts the whole film cleanly from the upper lead. Other samples, in r²SCAN: 3.84 and 3.40.", "r²SCAN": 4.15, "PBEsol": 4.39, "RPBE": 3.4}, {"member": "about 10 Å of melt-quenched W2B", "note": "The film is disordered, apart from any layering: in its most ordered slice of 16 heavy atoms, the strongest Bragg peak off the normal has 0.78 of a lattice's amplitude, against 0.68 for random places. Of its 19 B atoms, the lower lead bonds to 4 and the upper to 5. So its formula is only what was put in, and its own metal has less B to itself than in bulk W2B. The cut leaves the film whole, and tears 12 Ru from the lower lead (whose planes have 12). Other samples, in r²SCAN: 5.26 and 5.33.", "r²SCAN": 5.37, "PBEsol": 5.76, "RPBE": 4.53}, {"member": "about 10 Å of melt-quenched W2C", "note": "The film is disordered, apart from any layering: in its most ordered slice of 16 heavy atoms, the strongest Bragg peak off the normal has 0.77 of a lattice's amplitude, against 0.69 for random places. Of its 20 C atoms, the lower lead bonds to 6 and the upper to 2. So its formula is only what was put in, and its own metal has less C to itself than in bulk W2C. The cut leaves the film whole, and tears 12 Ru from the upper lead (whose planes have 12). Other samples, in r²SCAN: 5.28 and 5.31.", "r²SCAN": 5.38, "PBEsol": 5.81, "RPBE": 4.57}, {"member": "about 10 Å of melt-quenched W2N", "note": "The film is disordered, apart from any layering: in its most ordered slice of 16 heavy atoms, the strongest Bragg peak off the normal has 0.74 of a lattice's amplitude, against 0.71 for random places. Of its 20 N atoms, the lower lead bonds to 2 and the upper to 2. The cut parts the whole film cleanly from the lower lead. Other samples, in r²SCAN: 5.30 and 5.23.", "r²SCAN": 5.01, "PBEsol": 5.23, "RPBE": 4.23}, {"member": "about 10 Å of melt-quenched W5Si3", "note": "The film is disordered, apart from any layering: in its most ordered slice of 16 heavy atoms, the strongest Bragg peak off the normal has 0.83 of a lattice's amplitude, against 0.70 for random places. The cut leaves 7 W + 5 Si of the film below it and 23 W + 13 Si above. Other samples, in r²SCAN: 5.04 and 4.60.", "r²SCAN": 4.91, "PBEsol": 5.13, "RPBE": 4.3}], "agreement": {"margin": 0.05, "all methods": {"on_each_member's_sign": {"agree": 12, "disagree": 0}, "on_each_pair's_order": {"agree": 59, "disagree": 1, "too_close_to_tell": 6}}, "PBEsol against r²SCAN": {"on_each_member's_sign": {"agree": 12, "disagree": 0}, "on_each_pair's_order": {"agree": 61, "disagree": 0, "too_close_to_tell": 5}, "mean_difference": 0.245, "mean_absolute_difference_as_percent_of_the_mean_size": 5.4, "mean_absolute_difference_in_changes_between_members_as_percent_of_their_mean_size": 17.3}, "RPBE against r²SCAN": {"on_each_member's_sign": {"agree": 12, "disagree": 0}, "on_each_pair's_order": {"agree": 59, "disagree": 1, "too_close_to_tell": 6}, "mean_difference": -0.765, "mean_absolute_difference_as_percent_of_the_mean_size": 16.7, "mean_absolute_difference_in_changes_between_members_as_percent_of_their_mean_size": 11.9}}}]}